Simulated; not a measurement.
{"material": "amorphous Si₅₆Li₂₉Y₁₅ oxide", "nominal_atomic_percent": {"Li": 11.65, "O": 59.84, "Si": 22.49, "Y": 6.02}, "how_its_cells_were_made": "The learned potential PET-MAD-S 1.6 cooled 6 melts of about 102 atoms (starting temperature 3800 to 4300 K) at 110 to 120 K/ps, with its pressure corrected to DFT's, to 45% of their starting temperature, and then to 300 K in a few ps. VASP, in r²SCAN+rVV10 without spin, then relaxed each glass's atoms and volume at 0 K. Springs kept the hot anions from pairing. So fast a quench leaves more disorder than a real glass has, and the composition may really crystallise or unmix.", "cell": "Number 4 of 6. One cell's values scatter about the glass's.", "atoms_in_the_cell": {"Li": 12, "O": 61, "Si": 23, "Y": 6}, "structure": {"method": "A learned potential's quench, last relaxed in r²SCAN+rVV10 by our DFT code.", "cubic_cell_side_angstrom": 10.877, "positions_angstrom": {"Li": [[10.18, 8.68, 2.4], [10.05, 6.53, 6.49], [6.42, 4.23, 8.56], [8.23, 9.56, 0.44], [9.9, 2.84, 1.61], [3.29, 2.58, 4.57], [3.24, 8.8, 3.89], [3.7, 7.81, 0.15], [10.85, 2.33, 7.04], [1.52, 8.11, 7.11], [3.43, 7.03, 5.2], [5.58, 2.55, 2.46]], "O": [[1.18, 4.98, 2.44], [1.31, 3.74, 7.25], [7.39, 3.42, 4.71], [0.71, 7.52, 3.14], [4.47, 1.85, 9.94], [4.62, 8.54, 5.13], [7.82, 7.33, 0.08], [8.36, 2.83, 0.07], [3.99, 2.65, 6.4], [2.08, 2.6, 0.05], [0.93, 5.08, 4.99], [6.81, 9.33, 3.33], [3.46, 10.69, 6.25], [2.72, 1.4, 8.2], [1.24, 8.25, 9.77], [0.75, 0.06, 10.35], [8.63, 0.12, 7.13], [7.39, 9.33, 8.87], [5.75, 4.64, 6.34], [6.74, 3.99, 1.88], [4.23, 9.54, 2.27], [3.69, 9.74, 10.61], [10.8, 1.28, 1.93], [10.4, 7.22, 0.54], [4.36, 3.84, 8.41], [6.04, 10.76, 5.52], [1.71, 10.14, 1.64], [10.01, 9.48, 8.86], [1.48, 2.68, 3.94], [6.07, 7.12, 8.94], [5.98, 0.64, 2.94], [0.93, 5.54, 9.95], [8.75, 7.33, 2.54], [8.89, 5.39, 5.44], [5.24, 9.26, 7.63], [9.97, 3.73, 3.57], [1.88, 8.35, 5.3], [1.59, 9.95, 7.98], [8.96, 5.1, 0.98], [6.39, 10.04, 0.7], [5.23, 6.75, 0.56], [4.86, 3.71, 3.98], [4.27, 3.52, 1.21], [10.18, 2.4, 9.01], [2.09, 6.97, 0.96], [7.31, 7.81, 6.61], [9.49, 2.68, 5.86], [8.27, 0.65, 4.42], [3.23, 6.55, 3.25], [3.75, 0.98, 1.34], [0.09, 9.88, 3.91], [5.53, 1.18, 7.86], [8.3, 0.6, 9.68], [0.97, 0.91, 6.18], [7.65, 2.86, 8.36], [10.01, 7.91, 5.27], [6.31, 5.86, 3.99], [6.87, 5.0, 10.26], [3.18, 5.35, 6.36], [9.9, 9.84, 1.07], [0.86, 6.41, 7.23]], "Si": [[4.79, 9.77, 6.09], [8.65, 2.22, 9.44], [8.68, 10.33, 8.55], [6.92, 10.8, 4.12], [8.99, 3.9, 4.93], [0.68, 9.7, 9.32], [8.98, 6.73, 1.1], [0.91, 6.93, 10.67], [6.09, 4.44, 4.72], [6.56, 8.27, 7.89], [4.23, 4.2, 6.8], [3.22, 10.34, 1.16], [0.47, 8.44, 4.55], [1.49, 5.16, 6.53], [1.8, 6.51, 2.53], [0.26, 10.83, 1.08], [5.8, 10.03, 2.17], [7.65, 4.19, 0.62], [0.76, 4.07, 3.73], [2.14, 0.33, 7.07], [4.22, 2.12, 8.18], [3.58, 2.34, 0.4], [6.46, 6.6, 10.43]], "Y": [[7.4, 1.7, 6.48], [5.45, 10.68, 9.65], [10.65, 1.06, 4.27], [7.99, 7.28, 4.59], [4.84, 5.3, 2.25], [1.08, 3.54, 9.38]]}}, "density": {"method": "The volume that VASP's r²SCAN+rVV10 gave after the learned potential's quench.", "known_error": "It was 4% from the measured density (root mean square) in 45 oxide glasses and dense films.", "g_per_cm3": 2.89}, "thermal_conductivity": {"method": "Calculated by the harmonic theory of Allen and Feldman, in r²SCAN+rVV10 without spin, by our plane-wave PAW DFT code. That relaxed the cell's atoms again at its volume, to 0.003 eV/Å, and found its force constants by perturbation theory, at 500 eV and Γ. They were interpolated to 4×4×4 wavevectors, with the long-ranged forces of the Born charges. A mode's diffusivity sums its couplings to the others by the heat flux, and we gave that sum's delta function a Gaussian's standard deviation of 1.4 meV, which is four spacings of the lower half of the modes. The modes have Bose–Einstein statistics, and the structure is frozen at every temperature. Anharmonicity, the long free paths of sound waves, any electrons' heat and a film's interfaces are left out.", "known_error": "It usually reads low, and it failed its check on films. For about 55 bulk oxide glasses at room temperature, it gave a median 0.8 of the measured value, and 0.65 to 1.1 for eight in ten. About a quarter of those were measured as diffusivities, which we multiplied by our own heat capacities. For 19 oxide and nitride films the median was 0.8 too, but that range was 0.5 to 1.6, and it predicted the changes between one laboratory's films no better than assuming none. In–Zn and In–Ga–Zn oxides read 0.45 to 0.75, and no oxide of Hf or Zr could be checked. Other temperatures are nearly unchecked, and the cold values can be much lower still, as Si₃N₄'s was at 100 K.", "at_300_k_w_per_m_k": 0.823, "along_x_y_and_z_at_300_k_w_per_m_k": [0.863, 0.764, 0.843], "by_temperature_w_per_m_k": {"100 K": 0.415, "150 K": 0.575, "200 K": 0.686, "250 K": 0.765, "300 K": 0.823, "400 K": 0.901, "500 K": 0.949, "600 K": 0.98}}, "dielectric_response": {"method": "Perturbation theory in r²SCAN+rVV10 by our DFT code, on a shifted 2×2×2 mesh, with the ions' part from the harmonic modes at Γ. One soft mode can dominate that part in a cell.", "known_error": "These weren't themselves checked against measurements. In 356 oxide cells both constants were a median 2% above those of a method in VASP, whose static constant erred by about 25% against measured oxides. That one was 1.6 to 1.8 times too high for five of nine films with much La or Zr, and only 0.4 to 0.6 of the four highest measured constants, those of Nb₂O₅, SrTa₂O₆, LaLuO₃ and a bismuth borate.", "electronic_dielectric_constant": 2.58, "static_dielectric_constant": 6.88, "mean_born_charges_e": {"Li": 1.07, "O": -1.74, "Si": 3.12, "Y": 3.6}}, "run_times": ["r²SCAN+rVV10 relaxation, perturbation theory with a field and Allen–Feldman sums in our DFT code (102 atoms): 397 s on 16 vCPUs (AMD EPYC)."]}